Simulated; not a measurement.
{"formula": "CrP2S7", "space_group": "C2", "property": "lattice thermal conductivity", "of": {"temperature_K": 600}, "method": {"name": "the phonons' Boltzmann equation with three-phonon, four-phonon and isotope scattering but none by electrons or spins, and wave-like tunnelling between branches, on forces from r²SCAN+rVV10", "program": "The DFT code, phono3py 4.13 and FourPhonon 1.3, with our own scripts for the force constants", "known_error": "In our tests near 300 K, some in PBEsol, crystals that were too anharmonic for this method or had imaginary modes came out at 0.3 to 4 times the measured value."}, "notes": ["The crystal is taken as perfectly ordered, and any mixing of its elements on one kind of site, as in a solid solution, would usually lower the conductivity, and greatly if their masses differ widely.", "The forces are those of the ferromagnetic state that was calculated, at 0 K. Heat that the spins carry is left out, and so is their scattering of phonons. That scattering would lower the lattice's part, above all where the spins are disordered. In r²SCAN+rVV10 the crystal has no gap, or one of under 0.1 eV. Heat that electrons carry, which is most of a good metal's, is left out, and so is their scattering of phonons. In our test, InAs, InSb and black phosphorus, whose calculated gaps are under 0.1 eV, came within 13% of their measured conductivities. Cu, TiC and θ-TaN came within 15% of the lattice's part in published calculations that have that scattering, but W was 4 times as high. Al was about 2 to 3.5 times as high as published even without it. TiN, HfN, TaC and NbC, which were checked for their high values, were 4 to 9 times as high as published lattice parts.", "An element's sites are numbered in the order in which the structure lists them.", "The supercells' electrons are smeared by 0.2 eV, which weakens any anomaly that comes from the Fermi surface.", "Wavevectors q are in the reciprocal axes of the conventional cell.", "The remaining notes are on the crystal's structure and ground state.", "Without a U, r²SCAN+rVV10 can turn an insulating sulfide or selenide with moments into a metal, as r²SCAN did GaV₄S₈ in our tests, though most such metals had no gap in HSE06 either.", "r²SCAN+rVV10 can give a metal moments that are too large, or that the real one lacks, and can choose the wrong order."], "caution": "Some of these results are doubtful; see the notes after them.", "values": {"conductivity_W_per_m_K": null}, "structure": {"cell": {"a": 8.523, "b": 9.275, "c": 6.214, "beta": 97.82}, "sites": [["Cr", "2a", 0, 0, 0], ["P", "4c", 0.1953, 0.6408, 0.0801], ["S", "2a", 0, 0.5004, 0], ["S", "4c", 0.1419, 0.8216, 0.2335], ["S", "4c", 0.1575, 0.0146, 0.7165], ["S", "4c", 0.1867, 0.1679, 0.1796]], "relaxed_in": "r²SCAN+rVV10", "starting_structure": "a calculated one from the Materials Project"}, "ground_state": {"method": "r²SCAN+rVV10", "program": "dft", "energy_above_hull_meV_per_atom": 80, "magnetic_order": "ferromagnetic"}, "notes_on_the_results": {"notes": ["The conductivity isn't settled, since at 600 K the calculated widths of its phonons are on average 12.5% of their frequencies, and we trust this perturbation theory only up to 8%. Without four-phonon scattering, whose calculated rates are unsure once they are so high, the mean width would be 3.8%. The fitted force constants give no imaginary phonon.", "Much of the heat would pass by tunnelling between modes, which this method overestimates in a crystal of weakly bound layers, chains or molecules. The solution itself came to 0.67 W/(m K), as a mean over directions. That and the figures below may be far off, and count as no values. In our tests, crystals that were too anharmonic mostly came out at 0.4 to 0.9 times their measured conductivities, but CuI at 4 times. The force constants were fitted to the forces in 142 randomly displaced supercells, without the long-range forces of Born charges, which need a gap.", "By direction, the solution came to 1.06 W/(m K) along a, 0.64 along b and 0.33 along c, and its principal values are 0.31, 0.64 and 1.06. The lowest lies 1° from the normal to a and b. The lowest isn't settled, since much of it is tunnelling between modes, which this method overestimates across weakly bound layers or chains.", "The heat capacity is 1.63 MJ/(m³ K). In displacements as large as classical thermal motion's, the cubic forces are 26% of the harmonic ones. The strongest bonds set that figure, which says little of a loosely held atom. Over all the modes, most of which carry little heat, the phonons' widths are on average 12.5% of their frequencies, and would be 3.8% without four-phonon scattering. Four-phonon collisions make 42% of the scattering of those that carry the heat.", "Half of the heat is carried by phonons below 48 cm⁻¹, and nine tenths below 224, in a spectrum that reaches 573 and whose widest gap runs from 465 to 526. Half is carried by free paths of over 2.6 nm, in modes that hold 1.2% of the heat capacity. Half is carried by phonons that are faster than 2.0 km/s, and half by those that live longer than 1.0 ps. These medians follow whichever modes still carry the heat, so more scattering can raise them.", "By frequency, in steps of 50 cm⁻¹ from zero, the shares of the heat are 52, 23, 9, 2, 8 and 5%, with 1% above 300. By branch, counted from the lowest at each wavevector, the first 6 carry 16, 21, 20, 17, 2 and 2%, and the other 24 together 22%.", "These are the 8 modes with the largest shares of the heat on this mesh of 882 wavevectors, each with its number of equivalent wavevectors, its frequency, speed and lifetime, and their joint share: branch 1 at q = (0, 1/7, 1/9), ×4, 17 cm⁻¹, 2.8 km/s, 14 ps, 4.0%; branch 3 at q = (0, 1/7, 0), ×2, 24 cm⁻¹, 4.5 km/s, 7.9 ps, 2.9%; branch 2 at q = (1/7, 0, 0), ×2, 17 cm⁻¹, 3.1 km/s, 13 ps, 2.6%; branch 1 at q = (0, 0, 1/9), ×2, 5 cm⁻¹, 1.9 km/s, 30 ps, 2.4%; branch 2 at q = (1/7, 1/7, 0), ×4, 21 cm⁻¹, 2.5 km/s, 10 ps, 2.3%; branch 3 at q = (0, 0, 1/9), ×2, 18 cm⁻¹, 2.9 km/s, 11 ps, 2.0%; branch 3 at q = (0, 1/7, 1/9), ×4, 27 cm⁻¹, 3.8 km/s, 3.0 ps, 1.6%; branch 2 at q = (1/7, 0, −1/9), ×2, 19 cm⁻¹, 2.9 km/s, 9.2 ps, 1.6%. The modes nearest Γ also stand for the longer waves that the mesh misses, so their shares, and those of the lowest frequencies, depend on the mesh. The four-phonon rates are sampled at random, so the lifetime and share of a mode that is scattered mostly that way can be far off.", "It would be 80% higher without four-phonon scattering, the same with one isotope of each element, and the same by relaxation times. Tunnelling between modes gives 50% of it, or 0.34 W/(m K), which is left out of the shares of the heat above. Our own correction for the longest sound waves, which phono3py's mesh samples poorly, gives 6% of the conductivity. In grains of 100 nm, whose walls scatter every phonon, it is 0.64 W/(m K), or 96% as much. That includes 0.34 W/(m K) of tunnelling, which was calculated again with the walls' scattering added to the modes' widths. Of the heat in those grains, tunnelling aside, half is carried below 54 cm⁻¹ and nine tenths below 228, and the lowest three branches carry 53%. Tunnelling isn't calculated again for the mean values without four-phonon scattering and with one isotope of each element, but is held at 0.34 W/(m K).", "By the fitted force constants, the lowest optical mode at Γ is 45 cm⁻¹, with 98% of its kinetic energy on S (43% on S1 and 26% on S4); and the lowest mode of the waves that double the cell, at q = (0, 0, 1/2), is 19 cm⁻¹, moving the atoms mostly along a, with 67% of its kinetic energy on S (20% on S4 and 20% on S2), 18% on P and 15% on Cr. Under 40 cm⁻¹ the fit can be off by tens of cm⁻¹, and can hide a weak instability. A mode can be low because its atoms are heavy, so these shares needn't show which atom is held most loosely.", "At 600 K its phonons are strongly damped. Heat then also shifts their frequencies, which is left out, and can change the value by a third or more.", "In its harmonic spectrum, by frozen waves, a mode at Γ or on the zone's boundary is too soft, beside the calculation's noise, to be sure of its frequency or that it's real."]}, "run_times": {"this_property": ["Drawing of randomly displaced supercells: 1 s on 4 vCPUs (Intel Xeon).", "r²SCAN+rVV10 single point, 146 runs (spin-polarised): from 17 s (30 atoms, 24 k-points) to 68 s (50 atoms, 24 k-points) on 16 vCPUs, summing to 73 min.", "phono3py and FourPhonon, phonon Boltzmann transport with three-phonon scattering and randomly sampled four-phonon processes, after a fit of force constants to given forces (10 atoms, 882 three-phonon q-points): 5.8 min on 16 vCPUs (AMD EPYC).", "Together these used 21 vCPU-hours."]}}